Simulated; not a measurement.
{"material": "amorphous Al₀.₅Hf₀.₅O₁.₅N₀.₁₇ on Si", "family": "amorphous insulators on silicon, germanium and other cubic channels", "design": {"channel": "Si", "host": "Hf", "guest": "Al", "share": 0.5, "nitrogen": 0.1}, "what": "one periodic stack of amorphous Al₀.₅Hf₀.₅O₁.₅N₀.₁₇ and Si(001), with two interfaces", "formula": "Al23Hf23N9O83Si88", "method": "A stack is periodic, with two abrupt interfaces on Si(001), and has no native oxide, interlayer, hydrogen or fixed charge. The insulator has just enough extra anions to take the electrons of the faces' cut bonds. The insulator was melted and quenched between the faces by the learned potential PET-MAD, with every mass set to 25 u, under restraints that keep the channel whole, its back bonds free of anions, the anions apart and the film unpolarised. Then r²SCAN relaxed it for up to about eight steps at one k-point, with the channel's inner planes held, and lined up the two sides by the potentials at their atoms. The insulator's edges are medians over 6 cells of the glass alone, which PET-MAD quenched and r²SCAN relaxed. They are from PBE0 with 1/ε∞ of exact exchange, in one snapshot of PET-MAD's zero-point and 300 K vibrations. The channel's edges are HSE06's at r²SCAN's lattice, with the valence edge raised as spin–orbit coupling raises r²SCAN's. The code is our DFT code, but for the channel's lattice and spin–orbit shift and the glass's ε∞, which are VASP's.", "check_against_measurements": {"summary": "This method failed its check, against internal photoemission from one group on 12 channels and photoemission from seven groups on silicon. Between channels, a change in the insulator's conduction edge over the channel's valence edge was 0.68 eV off (root mean square), where 0.5 was allowed and predicting no change gives 0.70. A change of insulator was 0.69 eV off for electrons, against 0.64, and 0.87 for holes, against 0.92. Without silica, both were about twice as far off as predicting no change. Against internal photoemission, the conduction edges of insulators other than silica lay 0.5 eV too low on silicon, on average, and 0.5 eV too high on germanium. Barriers for holes were 0.7 eV too high on average, and Al₂O₃'s and HfO₂'s on silicon 0.9 to 2.3 eV too high. Nine of the alloy channels weren't compared, SiGe among them. The channel's gap, which the barrier for electrons subtracts, is unchecked, as are the density, the permittivity and the bonds.", "properties": {}}, "caveats": ["The potential feels no long-range field, and it sets where the ions near the interface end up, and so the interface's dipole. Melting eight pairs again in r²SCAN moved their mean barriers by up to 0.7 eV, and the standard errors leave that out.", "A stack has a gap if r²SCAN gives it over 0.3 eV at its one k-point. The others are averaged in, and the mean is unsound if they are the majority.", "By our own rule, a cell is partly crystallised if its cations' strongest Bragg peak is over half a perfect crystal's. Glassy ones have 0.15 to 0.4 of it, and some lie between.", "The hybrid's gaps of these glasses can miss those of real films by about 2 eV either way. Silica's is 9.9 eV against a measured 8.9 (Afanas'ev and Stesmans, 2000)."], "against_photoemission": "This very pair wasn't compared. In the check's Al₂Hf₂O₇ on Si, the insulator's conduction edge over the channel's valence edge is 0.76 eV below one group's measured value, and the barrier for holes is 1.77 eV above one group's measured value. Nitrogen moves the valence edge, and this design may miss by another amount.", "this_stack": {"electron_barrier_ev": 2.254, "hole_barrier_ev": 2.377, "r2scan_gap_at_one_k_point_ev": 0.579}, "mean_of_all_stacks": {"electron_barrier_ev": 1.439, "hole_barrier_ev": 3.192, "percent_with_a_gap": 100.0}, "partly_crystallised": false, "strongest_bragg_peak_of_the_cations": 0.225, "mean_atom_of_the_channel_faces": {"bonds_to_insulator_anions": 1.875, "bonds_to_insulator_cations": 0.125, "bonds_along_the_face": 0.125, "share_with_under_four_bonds": 0.0}, "largest_force_left_ev_angstrom": 0.092, "quench_ps": 13.8, "structure_from_learned_potential": {"lattice_angstrom": [[10.88, 0.0, 0.0], [0.0, 10.88, 0.0], [0.0, 0.0, 30.405]], "sites_fractional": [["Si", 0.0221, 0.0304, 0.4602], ["Si", 0.2249, 0.2423, 0.4474], ["Si", 0.9663, 0.4892, 0.4461], ["Si", 0.2499, 0.7669, 0.4387], ["Si", 0.4468, 0.984, 0.4519], ["Si", 0.7578, 0.2804, 0.4487], ["Si", 0.535, 0.5333, 0.4472], ["Si", 0.6986, 0.7002, 0.4458], ["Si", 0.1179, 0.384, 0.4042], ["Si", 0.3613, 0.1279, 0.4015], ["Si", 0.1099, 0.8896, 0.4022], ["Si", 0.3721, 0.6183, 0.4037], ["Si", 0.6194, 0.3787, 0.4003], ["Si", 0.8702, 0.1236, 0.4103], ["Si", 0.6137, 0.8779, 0.4102], ["Si", 0.8607, 0.6261, 0.3992], ["Si", 0.9951, 0.2476, 0.3613], ["Si", 0.245, 0.9988, 0.3565], ["Si", 0.9956, 0.7517, 0.3583], ["Si", 0.2486, 0.4966, 0.3582], ["Si", 0.4957, 0.2473, 0.3583], ["Si", 0.748, 0.9973, 0.3628], ["Si", 0.4981, 0.7512, 0.36], ["Si", 0.7462, 0.4966, 0.3551], ["Si", 0.125, 0.125, 0.3131], ["Si", 0.375, 0.375, 0.3131], ["Si", 0.125, 0.625, 0.3131], ["Si", 0.375, 0.875, 0.3131], ["Si", 0.625, 0.125, 0.3131], ["Si", 0.875, 0.375, 0.3131], ["Si", 0.625, 0.625, 0.3131], ["Si", 0.875, 0.875, 0.3131], ["Si", 0.0, 0.0, 0.2684], ["Si", 0.25, 0.25, 0.2684], ["Si", 0.0, 0.5, 0.2684], ["Si", 0.25, 0.75, 0.2684], ["Si", 0.5, 0.0, 0.2684], ["Si", 0.75, 0.25, 0.2684], ["Si", 0.5, 0.5, 0.2684], ["Si", 0.75, 0.75, 0.2684], ["Si", 0.125, 0.375, 0.2236], ["Si", 0.375, 0.125, 0.2236], ["Si", 0.125, 0.875, 0.2236], ["Si", 0.375, 0.625, 0.2236], ["Si", 0.625, 0.375, 0.2236], ["Si", 0.875, 0.125, 0.2236], ["Si", 0.625, 0.875, 0.2236], ["Si", 0.875, 0.625, 0.2236], ["Si", 0.0, 0.25, 0.1789], ["Si", 0.25, 0.0, 0.1789], ["Si", 0.0, 0.75, 0.1789], ["Si", 0.25, 0.5, 0.1789], ["Si", 0.5, 0.25, 0.1789], ["Si", 0.75, 0.0, 0.1789], ["Si", 0.5, 0.75, 0.1789], ["Si", 0.75, 0.5, 0.1789], ["Si", 0.125, 0.125, 0.1342], ["Si", 0.375, 0.375, 0.1342], ["Si", 0.125, 0.625, 0.1342], ["Si", 0.375, 0.875, 0.1342], ["Si", 0.625, 0.125, 0.1342], ["Si", 0.875, 0.375, 0.1342], ["Si", 0.625, 0.625, 0.1342], ["Si", 0.875, 0.875, 0.1342], ["Si", 0.0059, 0.0002, 0.0869], ["Si", 0.2525, 0.2428, 0.0872], ["Si", 0.0112, 0.4882, 0.0907], ["Si", 0.2524, 0.7456, 0.0897], ["Si", 0.5072, 0.9941, 0.0896], ["Si", 0.7485, 0.2513, 0.086], ["Si", 0.5046, 0.4968, 0.0886], ["Si", 0.7573, 0.74, 0.0915], ["Si", 0.1219, 0.3622, 0.0412], ["Si", 0.3857, 0.116, 0.0431], ["Si", 0.1421, 0.874, 0.0423], ["Si", 0.3717, 0.6142, 0.0455], ["Si", 0.6309, 0.3866, 0.0379], ["Si", 0.8786, 0.1262, 0.0412], ["Si", 0.6289, 0.8574, 0.0476], ["Si", 0.89, 0.6157, 0.0491], ["Si", 0.9691, 0.2749, 0.9915], ["Si", 0.2925, 0.9686, 0.9957], ["Si", 0.0092, 0.743, 0.0046], ["Si", 0.269, 0.469, 0.9991], ["Si", 0.4906, 0.2586, 0.9984], ["Si", 0.7831, 0.9562, 0.0074], ["Si", 0.4839, 0.7496, 0.0021], ["Si", 0.7846, 0.5078, 0.9946], ["O", 0.1606, 0.1952, 0.5833], ["Hf", 0.2587, 0.1434, 0.5315], ["O", 0.9244, 0.8223, 0.8845], ["O", 0.5663, 0.2023, 0.7146], ["Hf", 0.9569, 0.3475, 0.7817], ["O", 0.0993, 0.3912, 0.8268], ["O", 0.6945, 0.4541, 0.8863], ["N", 0.3941, 0.9582, 0.8516], ["Al", 0.9285, 0.6487, 0.7731], ["O", 0.8395, 0.9976, 0.8238], ["O", 0.847, 0.0946, 0.7436], ["Hf", 0.7906, 0.7, 0.6749], ["O", 0.6629, 0.077, 0.5748], ["O", 0.5467, 0.2044, 0.9503], ["O", 0.422, 0.3127, 0.6504], ["Hf", 0.0452, 0.2938, 0.8833], ["O", 0.0869, 0.2104, 0.7564], ["Hf", 0.7356, 0.1459, 0.8382], ["N", 0.8697, 0.3787, 0.4557], ["O", 0.9691, 0.7238, 0.5476], ["N", 0.2366, 0.5043, 0.9467], ["O", 0.3045, 0.8303, 0.7817], ["O", 0.6704, 0.3944, 0.6821], ["O", 0.1711, 0.9533, 0.6217], ["O", 0.0165, 0.2217, 0.9456], ["Al", 0.2196, 0.2669, 0.7267], ["O", 0.0091, 0.4555, 0.9055], ["O", 0.9209, 0.0248, 0.6015], ["O", 0.3376, 0.3354, 0.7574], ["Al", 0.8556, 0.623, 0.5247], ["O", 0.1725, 0.8059, 0.7034], ["Al", 0.5829, 0.5263, 0.6919], ["O", 0.9337, 0.6493, 0.7159], ["O", 0.7612, 0.609, 0.9539], ["O", 0.1732, 0.6208, 0.866], ["O", 0.37, 0.849, 0.4585], ["O", 0.059, 0.9473, 0.7735], ["Hf", 0.7392, 0.4406, 0.6137], ["O", 0.7497, 0.2985, 0.775], ["O", 0.8702, 0.5417, 0.6459], ["O", 0.6799, 0.7671, 0.8868], ["O", 0.4207, 0.5247, 0.7041], ["O", 0.2833, 0.1423, 0.69], ["O", 0.2536, 0.02, 0.9479], ["O", 0.9757, 0.8151, 0.6347], ["O", 0.8999, 0.2604, 0.8395], ["O", 0.1867, 0.7453, 0.4859], ["O", 0.8234, 0.7681, 0.7916], ["O", 0.4516, 0.7299, 0.8777], ["Hf", 0.1535, 0.1196, 0.6416], ["Al", 0.9076, 0.9536, 0.6588], ["N", 0.1707, 0.3655, 0.6802], ["O", 0.5302, 0.6704, 0.9606], ["Al", 0.7844, 0.1175, 0.6062], ["O", 0.6481, 0.8153, 0.642], ["O", 0.0762, 0.7071, 0.7931], ["Al", 0.6065, 0.3202, 0.9003], ["N", 0.7343, 0.9579, 0.9549], ["Hf", 0.2958, 0.7548, 0.8439], ["Hf", 0.7582, 0.2425, 0.701], ["Hf", 0.0072, 0.9301, 0.8411], ["O", 0.5435, 0.4354, 0.7744], ["O", 0.5969, 0.3497, 0.5774], ["Al", 0.6242, 0.9541, 0.6713], ["Hf", 0.171, 0.7667, 0.6418], ["Hf", 0.513, 0.2367, 0.7769], ["Al", 0.6606, 0.0865, 0.9299], ["O", 0.0806, 0.0894, 0.862], ["O", 0.5079, 0.4779, 0.4995], ["O", 0.755, 0.7159, 0.4942], ["O", 0.6735, 0.2705, 0.4925], ["Al", 0.6506, 0.4008, 0.5255], ["Al", 0.7031, 0.737, 0.8277], ["Hf", 0.3316, 0.8419, 0.5333], ["Hf", 0.5761, 0.5974, 0.903], ["O", 0.2173, 0.5282, 0.5212], ["O", 0.1948, 0.9693, 0.5371], ["Al", 0.3931, 0.4869, 0.7611], ["O", 0.5069, 0.0507, 0.6478], ["O", 0.4107, 0.1668, 0.574], ["Hf", 0.8177, 0.7895, 0.9327], ["Al", 0.4518, 0.3112, 0.5942], ["O", 0.3053, 0.5786, 0.7967], ["Al", 0.0083, 0.0752, 0.7414], ["O", 0.6078, 0.5757, 0.6342], ["O", 0.7329, 0.2117, 0.9042], ["O", 0.1724, 0.8754, 0.868], ["O", 0.6177, 0.6051, 0.8312], ["O", 0.5994, 0.8496, 0.8119], ["O", 0.3757, 0.1135, 0.7714], ["Al", 0.5402, 0.8827, 0.8687], ["Hf", 0.7431, 0.9441, 0.7639], ["O", 0.9113, 0.3458, 0.7135], ["Hf", 0.4546, 0.959, 0.7834], ["O", 0.4745, 0.426, 0.9066], ["O", 0.0674, 0.4942, 0.7564], ["O", 0.1832, 0.7573, 0.5696], ["Al", 0.1127, 0.6466, 0.5249], ["O", 0.4278, 0.6714, 0.5465], ["O", 0.4165, 0.0258, 0.5023], ["N", 0.4479, 0.8899, 0.5808], ["O", 0.3075, 0.2838, 0.49], ["O", 0.1373, 0.5823, 0.6475], ["O", 0.3625, 0.4448, 0.5866], ["Hf", 0.5001, 0.7266, 0.6065], ["Al", 0.1487, 0.5428, 0.8103], ["Hf", 0.3005, 0.4781, 0.6522], ["O", 0.8588, 0.5155, 0.7991], ["O", 0.9713, 0.9608, 0.504], ["O", 0.5864, 0.2833, 0.8417], ["O", 0.755, 0.0584, 0.6622], ["N", 0.769, 0.5005, 0.5506], ["N", 0.1348, 0.1335, 0.4722], ["Al", 0.4429, 0.1727, 0.6781], ["O", 0.675, 0.6361, 0.7173], ["Al", 0.5135, 0.0414, 0.5869], ["O", 0.8242, 0.872, 0.7034], ["Hf", 0.6906, 0.4421, 0.8168], ["O", 0.807, 0.2662, 0.6296], ["Al", 0.1551, 0.8181, 0.7582], ["Hf", 0.0304, 0.8976, 0.5641], ["Hf", 0.2544, 0.0498, 0.8846], ["O", 0.3507, 0.6834, 0.6391], ["O", 0.3706, 0.3467, 0.9821], ["O", 0.0175, 0.0591, 0.6835], ["Hf", 0.0181, 0.4889, 0.6891], ["Al", 0.325, 0.3769, 0.9227], ["O", 0.9889, 0.5702, 0.4913], ["O", 0.3954, 0.8624, 0.9845], ["O", 0.8671, 0.3854, 0.983], ["O", 0.5817, 0.9248, 0.7267], ["Al", 0.3676, 0.5229, 0.5348], ["O", 0.2505, 0.2536, 0.8947], ["O", 0.0289, 0.6886, 0.9545], ["N", 0.617, 0.0791, 0.7911], ["O", 0.623, 0.0199, 0.88], ["Al", 0.1067, 0.576, 0.9184], ["O", 0.8937, 0.845, 0.9947]]}, "structure_after_r2scan": {"lattice_angstrom": [[10.88, 0.0, 0.0], [0.0, 10.88, 0.0], [0.0, 0.0, 30.405]], "sites_fractional": [["Si", 0.0242, 0.0356, 0.4601], ["Si", 0.2263, 0.2477, 0.4467], ["Si", 0.9712, 0.4971, 0.4462], ["Si", 0.2527, 0.7739, 0.4392], ["Si", 0.4486, 0.9919, 0.4515], ["Si", 0.7606, 0.2873, 0.4498], ["Si", 0.5373, 0.5425, 0.4475], ["Si", 0.6999, 0.7084, 0.446], ["Si", 0.1201, 0.3886, 0.4033], ["Si", 0.3632, 0.1332, 0.4012], ["Si", 0.1106, 0.8934, 0.4023], ["Si", 0.3731, 0.6229, 0.404], ["Si", 0.6184, 0.3848, 0.4007], ["Si", 0.8726, 0.1269, 0.4097], ["Si", 0.615, 0.8829, 0.4097], ["Si", 0.8599, 0.6327, 0.399], ["Si", 0.9975, 0.2499, 0.3613], ["Si", 0.247, 0.0016, 0.3569], ["Si", 0.9979, 0.754, 0.3583], ["Si", 0.2512, 0.5001, 0.3579], ["Si", 0.4986, 0.2499, 0.3582], ["Si", 0.7495, 0.9999, 0.3624], ["Si", 0.4997, 0.7538, 0.3599], ["Si", 0.7492, 0.4983, 0.3559], ["Si", 0.125, 0.125, 0.3131], ["Si", 0.375, 0.375, 0.3131], ["Si", 0.125, 0.625, 0.3131], ["Si", 0.375, 0.875, 0.3131], ["Si", 0.625, 0.125, 0.3131], ["Si", 0.875, 0.375, 0.3131], ["Si", 0.625, 0.625, 0.3131], ["Si", 0.875, 0.875, 0.3131], ["Si", 0.0, 0.0, 0.2684], ["Si", 0.25, 0.25, 0.2684], ["Si", 0.0, 0.5, 0.2684], ["Si", 0.25, 0.75, 0.2684], ["Si", 0.5, 0.0, 0.2684], ["Si", 0.75, 0.25, 0.2684], ["Si", 0.5, 0.5, 0.2684], ["Si", 0.75, 0.75, 0.2684], ["Si", 0.125, 0.375, 0.2236], ["Si", 0.375, 0.125, 0.2236], ["Si", 0.125, 0.875, 0.2236], ["Si", 0.375, 0.625, 0.2236], ["Si", 0.625, 0.375, 0.2236], ["Si", 0.875, 0.125, 0.2236], ["Si", 0.625, 0.875, 0.2236], ["Si", 0.875, 0.625, 0.2236], ["Si", 0.0, 0.25, 0.1789], ["Si", 0.25, 0.0, 0.1789], ["Si", 0.0, 0.75, 0.1789], ["Si", 0.25, 0.5, 0.1789], ["Si", 0.5, 0.25, 0.1789], ["Si", 0.75, 0.0, 0.1789], ["Si", 0.5, 0.75, 0.1789], ["Si", 0.75, 0.5, 0.1789], ["Si", 0.125, 0.125, 0.1342], ["Si", 0.375, 0.375, 0.1342], ["Si", 0.125, 0.625, 0.1342], ["Si", 0.375, 0.875, 0.1342], ["Si", 0.625, 0.125, 0.1342], ["Si", 0.875, 0.375, 0.1342], ["Si", 0.625, 0.625, 0.1342], ["Si", 0.875, 0.875, 0.1342], ["Si", 0.0063, 0.0001, 0.0869], ["Si", 0.2517, 0.2439, 0.0877], ["Si", 0.0108, 0.4887, 0.0908], ["Si", 0.2527, 0.7459, 0.0897], ["Si", 0.5071, 0.9941, 0.0899], ["Si", 0.7489, 0.2518, 0.0862], ["Si", 0.5049, 0.4971, 0.0887], ["Si", 0.7569, 0.7411, 0.0918], ["Si", 0.1233, 0.3646, 0.0412], ["Si", 0.3843, 0.1174, 0.0441], ["Si", 0.1429, 0.8756, 0.0421], ["Si", 0.3737, 0.6165, 0.0455], ["Si", 0.6322, 0.3883, 0.038], ["Si", 0.8796, 0.128, 0.0413], ["Si", 0.6301, 0.8591, 0.0477], ["Si", 0.8904, 0.618, 0.0498], ["Si", 0.971, 0.277, 0.9921], ["Si", 0.2932, 0.9717, 0.9962], ["Si", 0.0085, 0.7452, 0.0047], ["Si", 0.27, 0.4727, 0.9994], ["Si", 0.4887, 0.2606, 0.0002], ["Si", 0.7839, 0.9581, 0.0078], ["Si", 0.4855, 0.7529, 0.0023], ["Si", 0.7871, 0.5104, 0.9953], ["O", 0.1633, 0.2113, 0.5836], ["Hf", 0.2607, 0.1565, 0.5318], ["O", 0.9211, 0.8251, 0.8837], ["O", 0.5715, 0.218, 0.7147], ["Hf", 0.9571, 0.361, 0.782], ["O", 0.1066, 0.3828, 0.8268], ["O", 0.6952, 0.4628, 0.8874], ["N", 0.3945, 0.9612, 0.8515], ["Al", 0.9446, 0.6599, 0.7756], ["O", 0.8452, 0.0048, 0.8238], ["O", 0.8508, 0.113, 0.7442], ["Hf", 0.7992, 0.7183, 0.6752], ["O", 0.6658, 0.0917, 0.5758], ["O", 0.5418, 0.2029, 0.9529], ["O", 0.4245, 0.3294, 0.6508], ["Hf", 0.0446, 0.2895, 0.8832], ["O", 0.0895, 0.2305, 0.755], ["Hf", 0.7369, 0.1443, 0.8421], ["N", 0.8747, 0.384, 0.4514], ["O", 0.9716, 0.7347, 0.5476], ["N", 0.2385, 0.5083, 0.9469], ["O", 0.3096, 0.8425, 0.7804], ["O", 0.6747, 0.4123, 0.6815], ["O", 0.1759, 0.9684, 0.6219], ["O", 0.0154, 0.2216, 0.946], ["Al", 0.225, 0.2832, 0.7273], ["O", 0.0134, 0.4528, 0.9051], ["O", 0.9246, 0.041, 0.6011], ["O", 0.343, 0.3477, 0.759], ["Al", 0.8581, 0.6354, 0.5245], ["O", 0.177, 0.8191, 0.7029], ["Al", 0.589, 0.5453, 0.6909], ["O", 0.9393, 0.6663, 0.7176], ["O", 0.7635, 0.6121, 0.9553], ["O", 0.1711, 0.6201, 0.8649], ["O", 0.3715, 0.8579, 0.4581], ["O", 0.0676, 0.9733, 0.7713], ["Hf", 0.7448, 0.4565, 0.614], ["O", 0.7556, 0.3228, 0.7705], ["O", 0.8763, 0.5592, 0.646], ["O", 0.6774, 0.7743, 0.8876], ["O", 0.4284, 0.5407, 0.7049], ["O", 0.2862, 0.1605, 0.6899], ["O", 0.2542, 0.0234, 0.9484], ["O", 0.9791, 0.8314, 0.6344], ["O", 0.8935, 0.271, 0.8388], ["O", 0.1887, 0.7577, 0.4867], ["O", 0.8309, 0.7796, 0.7922], ["O", 0.4481, 0.7317, 0.876], ["Hf", 0.1575, 0.1336, 0.6413], ["Al", 0.9119, 0.9707, 0.6581], ["N", 0.1796, 0.3939, 0.6847], ["O", 0.5314, 0.6763, 0.96], ["Al", 0.788, 0.1341, 0.6066], ["O", 0.6538, 0.8323, 0.6416], ["O", 0.0754, 0.7529, 0.7969], ["Al", 0.6096, 0.3283, 0.9001], ["N", 0.7334, 0.9602, 0.9555], ["Hf", 0.2934, 0.7618, 0.8417], ["Hf", 0.7633, 0.2625, 0.7019], ["Hf", 0.0102, 0.9212, 0.8377], ["O", 0.5479, 0.446, 0.7767], ["O", 0.6, 0.3649, 0.5788], ["Al", 0.6276, 0.9708, 0.6709], ["Hf", 0.1783, 0.7817, 0.6413], ["Hf", 0.5196, 0.2474, 0.7775], ["Al", 0.6565, 0.0904, 0.9321], ["O", 0.0796, 0.0883, 0.8608], ["O", 0.5109, 0.4905, 0.5001], ["O", 0.7566, 0.7273, 0.4943], ["O", 0.6789, 0.2843, 0.4939], ["Al", 0.6524, 0.4141, 0.5267], ["Al", 0.7097, 0.7476, 0.8279], ["Hf", 0.3333, 0.857, 0.533], ["Hf", 0.573, 0.6037, 0.902], ["O", 0.2196, 0.5413, 0.5218], ["O", 0.1956, 0.9839, 0.5378], ["Al", 0.4012, 0.4982, 0.7612], ["O", 0.5088, 0.0668, 0.6481], ["O", 0.4129, 0.1821, 0.574], ["Hf", 0.8172, 0.7927, 0.9327], ["Al", 0.4538, 0.327, 0.5946], ["O", 0.3103, 0.5859, 0.7976], ["Al", 0.0114, 0.096, 0.7403], ["O", 0.6113, 0.5917, 0.6334], ["O", 0.7304, 0.2172, 0.9075], ["O", 0.1732, 0.8777, 0.8699], ["O", 0.6254, 0.6147, 0.8313], ["O", 0.6038, 0.8588, 0.8125], ["O", 0.3836, 0.1237, 0.7719], ["Al", 0.5401, 0.8861, 0.8689], ["Hf", 0.7509, 0.9572, 0.7635], ["O", 0.9199, 0.3674, 0.7131], ["Hf", 0.4608, 0.9687, 0.7834], ["O", 0.4748, 0.4272, 0.9069], ["O", 0.0675, 0.5247, 0.7635], ["O", 0.1847, 0.7716, 0.5697], ["Al", 0.1146, 0.6592, 0.5254], ["O", 0.4302, 0.6877, 0.5461], ["O", 0.4166, 0.0352, 0.502], ["N", 0.4491, 0.9053, 0.5812], ["O", 0.3058, 0.2939, 0.4893], ["O", 0.1409, 0.5992, 0.6465], ["O", 0.3665, 0.4609, 0.5865], ["Hf", 0.5059, 0.743, 0.6058], ["Al", 0.1634, 0.5298, 0.8141], ["Hf", 0.3071, 0.4982, 0.6525], ["O", 0.8648, 0.5296, 0.8019], ["O", 0.9718, 0.97, 0.5041], ["O", 0.5961, 0.2903, 0.8418], ["O", 0.7592, 0.0734, 0.6622], ["N", 0.7723, 0.5128, 0.5503], ["N", 0.1345, 0.141, 0.4709], ["Al", 0.4469, 0.1895, 0.6786], ["O", 0.6807, 0.6545, 0.7164], ["Al", 0.5159, 0.0568, 0.5871], ["O", 0.8334, 0.889, 0.7035], ["Hf", 0.6982, 0.452, 0.8176], ["O", 0.8131, 0.2829, 0.6296], ["Al", 0.1598, 0.8439, 0.7571], ["Hf", 0.0318, 0.9103, 0.5642], ["Hf", 0.2517, 0.0507, 0.8845], ["O", 0.3571, 0.6986, 0.6394], ["O", 0.3696, 0.3496, 0.9833], ["O", 0.0199, 0.0782, 0.6825], ["Hf", 0.0232, 0.5117, 0.6899], ["Al", 0.3248, 0.3782, 0.9232], ["O", 0.9906, 0.579, 0.4911], ["O", 0.3977, 0.8668, 0.9855], ["O", 0.8716, 0.3897, 0.9834], ["O", 0.5889, 0.9386, 0.7264], ["Al", 0.3702, 0.5388, 0.535], ["O", 0.2492, 0.2552, 0.8956], ["O", 0.0282, 0.6898, 0.9547], ["N", 0.6244, 0.0907, 0.7919], ["O", 0.6224, 0.0245, 0.8814], ["Al", 0.1068, 0.5762, 0.9184], ["O", 0.894, 0.8478, 0.995]]}, "definitions": "The barrier for holes is the channel's valence edge less the insulator's, and that for electrons is the insulator's conduction edge less the channel's. By our own rule, the glass's valence edge passes over one filled level for every 20 anions, which in oxides usually puts it 0.2 to 0.7 eV under the highest, and with nitrogen can put it further. Its conduction edge passes over up to as many empty levels that are spread over fewer than ten atoms.", "run_times": ["r²SCAN and HSE06 on the channel's crystal in our DFT code (8 atoms): 26 s on 16 vCPUs (Intel Xeon).", "melt, quench and vibrations of the glass with PET-MAD, 6 runs (112 atoms): 1,191 to 1,265 s each on 4 vCPUs (Intel Xeon).", "r²SCAN relaxation of the glass in our DFT code, 6 runs (112 atoms): 150 to 450 s each on 16 vCPUs (AMD EPYC).", "levels of the glass in our DFT code, once with HSE06 and twice with dielectric-dependent PBE0, 6 runs (112 atoms): 351 to 1,227 s each on 16 vCPUs (AMD EPYC, Intel Xeon).", "melt and quench of the insulator on the channel with PET-MAD, 10 runs (226 atoms): 551 to 1,450 s each on 16 vCPUs (AMD EPYC, Intel Xeon).", "r²SCAN relaxation of the stack in our DFT code, 10 runs (226 atoms): 124 to 373 s each on 16 vCPUs (AMD EPYC, Intel Xeon)."]}